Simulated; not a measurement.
{"formula": "Ag2Cu2Cl7", "space_group": "P-1", "property": "orbital make-up of the electronic states", "method": {"name": "r²SCAN+U+rVV10 (U = 3 eV on Cu), with Löwdin's projections of the states", "program": "our DFT code", "known_error": "In our tests on eleven compounds of Cr to Ni, VASP's U, which acts on other orbitals than our DFT code's, gave the d states 1 to 9 points more of the valence edge, in one made the lowest empty state another band's, and moved the d states' centre up by up to 0.4 eV and the anion's p down by up to 0.6 in the five where those were compared, while another choice of orbitals often changes a share by 10 to 60% of itself."}, "notes": ["Our DFT code projects the states on free atoms' orbitals, made orthogonal by Löwdin's method, and our own script averages over energy, so counts and shares are approximate.", "A shell's centre is the mean energy of the middle 80% of its filled states, over all its element's atoms, and its marks are the means around their 10% and 90% points. Its count includes its share of the bonds, so a formally empty shell has one too.", "Energies are from the valence-band top, and states are counted down to −12 eV, or −17 for Cl 3p. A shell may have gaps between its marks, so its centre is a mean and needn't be a level. Weight in a distant band can pull a mark far out, and the centre too.", "The U lowers the filled states of the shell that it acts on and raises the empty ones, so these figures depend on its size.", "The shares of the highest filled and the lowest empty state are means over any states that are degenerate with them. Those within 0.3 eV can differ, since a flatter band nearby can outweigh that state.", "The rest of the states lies in shells that aren't named, such as most elements' outer s, or in no orbital, as between the atoms. Most metals' empty p shells aren't projected on, so their neighbours' counts and shares take in part of that weight.", "The remaining notes are on the crystal's structure and ground state.", "In our tests on five chlorides and bromides, the gap in r²SCAN with a U was up to 1.5 eV too narrow.", "r²SCAN+U+rVV10 can choose the wrong magnetic order, or give one to a crystal that really has none.", "Where Cu is beyond divalent, the gap and the moments can be false: r²SCAN with a U gave both to LaCuO₃, whose films are paramagnetic metals (Wang et al., arXiv:2504.07369, 2025)."], "caution": "The crystal's structure or ground state is in some doubt; see the notes after the results.", "structure": {"cell": {"a": 6.347, "b": 6.673, "c": 6.892, "alpha": 65.76, "beta": 89.07, "gamma": 86.5}, "sites": [["Ag", "2i", 0.4909, 0.3057, 0.2949], ["Cu", "2i", 0.1306, 0.2847, 0.7166], ["Cl", "1a", 0, 0, 0], ["Cl", "2i", 0.2371, 0.5763, 0.4148], ["Cl", "2i", 0.2551, 0.4347, 0.9347], ["Cl", "2i", 0.2558, 0.0484, 0.5669]], "relaxed_in": "r²SCAN+U+rVV10 (U = 3 eV on Cu)", "starting_structure": "a calculated one from the Alexandria database"}, "values": {"filled_shells": {"Ag 4d": {"electrons_per_atom": 9.7, "centre_eV": -2.67, "lower_mark_eV": -4.4, "upper_mark_eV": -0.9}, "Cu 3d": {"electrons_per_atom": 9.4, "centre_eV": -3.68, "lower_mark_eV": -5.2, "upper_mark_eV": -1.7}, "Cl 3p": {"electrons_per_atom": 5.5, "centre_eV": -2.73, "lower_mark_eV": -4.9, "upper_mark_eV": -0.8}}, "shares_within_0.3_eV_of_the_valence_band_top_percent": {"Cl 3p": 61, "Ag 4d": 32, "Cu 3d": 4, "the rest": 3}, "shares_within_0.3_eV_of_the_conduction_band_bottom_percent": {"Cl 3p": 60, "Ag 4d": 35, "Cu 3d": 3, "the rest": 2}, "shares_of_the_highest_filled_state_percent": {"Cl 3p": 60, "Ag 4d": 34, "Cu 3d": 3, "the rest": 3}, "shares_of_the_lowest_empty_state_percent": {"Cl 3p": 58, "Ag 4d": 36, "Cu 3d": 3, "the rest": 4}}, "ground_state": {"method": "r²SCAN+U+rVV10", "program": "our DFT code", "energy_above_hull_meV_per_atom": 102, "magnetic_order": "antiferromagnetic"}, "notes_on_the_results": {"notes": ["The remaining notes are on the crystal's structure and ground state.", "The crystal's relaxation began in space group C2/m with 11 atoms in the primitive cell, and didn't keep that symmetry.", "The electrons with a U may settle in several states, and this is the lowest that a search found in this cell."]}, "run_times": {"this_property": ["Our DFT code, r²SCAN+U+rVV10 single point with density of states (22 atoms, 75 k-points, 405-point k-mesh for the density of states, spin-polarised): 5.8 min on 16 vCPUs (Intel Xeon)."]}}